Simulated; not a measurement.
{"formula": "Sr3Mn2RhO9", "space_group": "P-3m1", "property": "magnetic moments under pressure", "method": {"name": "r²SCAN+U (U = 1.7 eV on Mn), from cells of slightly less and more volume with the shape and atoms relaxed, at 0 K", "program": "dft", "known_error": "In our tests of r²SCAN on three strongly magnetic metals, the net moment's fall with pressure was within 12% of the measured one in two of them, but three times too small in YFe₂, and in 29 crystals whose d ln m/d ln V was 1 or more, another meta-GGA found no magnetic order in half, and typically differed by a factor of two in the rest."}, "notes": ["The remaining notes are on the crystal's structure and ground state.", "r²SCAN+U can choose the wrong magnetic order, or give one to a crystal that really has none."], "caution": "Some of these results are doubtful; see the notes after them.", "structure": {"cell": {"a": 5.45, "c": 6.689}, "sites": [["Sr", "1a", 0, 0, 0], ["Sr", "2d", "1/3", "2/3", 0.3311], ["Mn", "2d", "1/3", "2/3", 0.8385], ["Rh", "1b", 0, 0, 0.5], ["O", "3e", 0.5, 0, 0], ["O", "6i", 0.1699, 0.8301, 0.6702]], "relaxed_in": "r²SCAN+U (U = 1.7 eV on Mn)", "starting_structure": "a calculated one from the Alexandria database"}, "values": {"log_moment_slope_with_log_volume": null, "hydrostatic_bulk_modulus_GPa": 166}, "ground_state": {"method": "r²SCAN+U", "program": "dft", "energy_above_hull_meV_per_atom": 56, "magnetic_order": "ferromagnetic"}, "notes_on_the_results": {"notes": ["With 2% less and more volume (steps of 0.02 in ln V), and the shape and atoms relaxed, in the same magnetic order, the pressure changes by +3.67 and −2.95 GPa, which is a bulk modulus of 166 GPa. Each 1% of volume changes a by 0.33% and c by 0.34%.", "The integral of the spin density's size, which is 0.57 μB per atom, changes by −1.23% when squeezed and by +3.35% when stretched. Those make no single slope, as where the spin state changes. The squeezed side alone gives a d ln m/d ln V of 0.62 and the stretched side 1.68, and neither counts as a result.", "The remaining notes are on the crystal's structure and ground state.", "The crystal comes out as a metal with its U, which suits insulators: a U favours moments, and an order of charges or orbitals that would open a gap can be missed.", "The ground state leaves out spin–orbit coupling, which is strong on Rh, and can change or remove the moments, and with them the order and any gap."]}, "run_times": {"this_property": ["r²SCAN+U relaxation in a fixed cell, 5 runs (15 atoms, 486 k-points, spin-polarised): from 20 s (1 step) to 37 s (4 steps) on 16 vCPUs (AMD EPYC), summing to 2.6 min."]}}